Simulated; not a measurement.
{"formula": "MgCrON", "space_group": "P4/mmm", "property": "plasma frequency and Fermi velocity", "method": {"name": "r²SCAN", "program": "The DFT code and BoltzTraP2 26.3.1", "known_error": "In our tests on 28 metals, its plasma frequencies missed the measured ones by 13% in the median and were mostly too high, most of all in the magnets Fe and FeSn, at 1.7 and 2.6 times the measured."}, "notes": ["BoltzTraP2 interpolated the bands from 1590 irreducible k-points. The sums over the Fermi surface are at 300 K, without spin–orbit coupling. The plasma frequency is Drude's, unscreened. All electrons are taken to have one mean free path λ, which isn't calculated. Correlations that make electrons heavier are left out.", "These are the figures of the magnetic order that is given, and can change much with that order.", "The remaining notes are on the crystal's structure and ground state.", "r²SCAN can give a metal moments that are too large, or that the real one lacks, and can choose the wrong order."], "caution": "Some of these results are doubtful; see the notes after them.", "structure": {"cell": {"a": 3.017, "c": 4.058}, "sites": [["Mg", "1a", 0, 0, 0], ["Cr", "1d", 0.5, 0.5, 0.5], ["O", "1b", 0, 0, 0.5], ["N", "1c", 0.5, 0.5, 0]], "relaxed_in": "r²SCAN", "starting_structure": "a calculated one from the Open Quantum Materials Database"}, "values": {"plasma_frequency_eV": 1.33, "rms_fermi_velocity_1e5_m_per_s": 1.69, "resistivity_times_mean_free_path_1e-16_ohm_m2": 52.9, "lowest_plasma_frequency_eV": 0.46, "highest_plasma_frequency_eV": 1.59, "resistivity_times_mean_free_path_along_best_axis_1e-16_ohm_m2": 37.7, "resistivity_times_mean_free_path_along_worst_axis_1e-16_ohm_m2": 273}, "ground_state": {"method": "r²SCAN", "program": "dft", "energy_above_hull_meV_per_atom": 419, "magnetic_order": "antiferromagnetic"}, "notes_on_the_results": {"notes": ["The plasma frequency is 1.59 eV in the ab plane and 0.46 along c, with a root mean square of 1.33. On their own k-mesh, these sums have 0.22 states per eV and atom at the Fermi level.", "The resistivity times λ is 37.7 × 10⁻¹⁶ Ω m² in the ab plane and 273 along c, with a harmonic mean of 52.9.", "In this method it has few carriers, whose number rests on a slight overlap of the bands, so these figures are only rough.", "The remaining notes are on the crystal's structure and ground state.", "Without a U, r²SCAN may turn an insulating nitride with moments into a metal: in our tests HSE06 opened a gap of over 0.3 eV in 12 of 40 such metals."]}, "run_times": {"this_property": ["r²SCAN single point with band energies, 8 runs (8 atoms, 1,152 k-points, spin-polarised): from 8 s (bands at 100 k-points) to 14 s (bands at 320 k-points) on 16 vCPUs (AMD EPYC), summing to 95 s.", "BoltzTraP2, band interpolation and Boltzmann transport, 4 runs (8 atoms, 6 bands): from 4 s (100 irreducible k-points) to 22 s (1,590 irreducible k-points) on 4 vCPUs (AMD EPYC), summing to 37 s.", "Together these used 28 vCPU-minutes."]}}